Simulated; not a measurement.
{"formula": "Y3Ag4Al2", "space_group": "C2/m", "property": "orbital make-up of the electronic states", "method": {"name": "r²SCAN, with Löwdin's projections of the states", "program": "our DFT code", "known_error": "In our tests on 61 crystals, our DFT code and VASP agreed within 0.05 eV on a centre and 1 point on a share nine times in ten, but another choice of orbitals often changes a share by 10 to 60% of itself, and typically moves a centre by 0.1 eV, or by 0.3 for an early metal's d and 0.7 for a metal's p."}, "notes": ["Our DFT code projects the states on free atoms' orbitals, made orthogonal by Löwdin's method, and our own script averages over energy, so counts and shares are approximate.", "A shell's centre is the mean energy of the middle 80% of its filled states, over all its element's atoms, and its marks are the means around their 10% and 90% points. Its count includes its share of the bonds, so a formally empty shell has one too.", "Energies are from the Fermi level, and states are counted down to −12 eV, or −17 for Y 4d and Al 3p. A shell may have gaps between its marks, so its centre is a mean and needn't be a level. Weight in a distant band can pull a mark far out, and the centre too.", "Densities of states are of both spins, and are converged to about 5%, except beside narrow peaks and in dips. Those at the Fermi level are averaged over about 0.1 eV, so beside a steep edge they take in its tail.", "The rest of the states lies in shells that aren't named, such as most elements' outer s, or in no orbital, as between the atoms. Most metals' empty p shells aren't projected on, so their neighbours' counts and shares take in part of that weight.", "The d shell of Y is wide enough to take in part of the neighbours' states, so its weight in the filled states and at the Fermi level can be too high."], "values": {"filled_shells": {"Y 4d": {"electrons_per_atom": 2.0, "centre_eV": -2.06, "lower_mark_eV": -5.7, "upper_mark_eV": -0.2}, "Ag 4d": {"electrons_per_atom": 9.7, "centre_eV": -5.25, "lower_mark_eV": -5.9, "upper_mark_eV": -4.4}, "Al 3p": {"electrons_per_atom": 2.7, "centre_eV": -2.13, "lower_mark_eV": -5.4, "upper_mark_eV": -0.3}}, "states_at_the_fermi_level_per_eV_per_atom": 0.58, "mean_states_per_eV_per_atom_in_ranges_from_the_fermi_level": {"−1.5 to 0 eV": 0.55, "−0.3 to 0 eV": 0.66, "0 to 0.3 eV": 0.51, "0 to 1.5 eV": 0.58}, "shares_at_the_fermi_level_percent": {"Y 4d": 51, "Al 3p": 26, "Ag 4d": 5, "the rest": 18}, "states_at_the_fermi_level_per_eV_per_atom_of_its_element": {"Y 4d": 0.89, "Ag 4d": 0.065, "Al 3p": 0.69}}, "structure": {"cell": {"a": 10.795, "b": 4.588, "c": 8.749, "beta": 115.29}, "sites": [["Y", "2a", 0, 0, 0], ["Y", "4i", 0.3496, 0, 0.3172], ["Ag", "4i", 0.0849, 0, 0.4104], ["Ag", "4i", 0.2841, 0, 0.9368], ["Al", "4i", 0.3596, 0, 0.6899]], "relaxed_in": "r²SCAN", "starting_structure": "a calculated one from the Alexandria database"}, "ground_state": {"method": "r²SCAN", "program": "our DFT code", "energy_above_hull_meV_per_atom": 43, "magnetic_order": "none"}, "notes_on_the_results": {"notes": ["Within 1.5 eV of the Fermi level the density of states, per eV and atom and averaged over about 0.1 eV, is highest (0.82) at +0.80 eV. It stays above half of that from −1.23 to +1.33 eV. Within 1.5 eV of the Fermi level it is lowest (0.33) at −1.40 eV."]}, "run_times": {"this_property": ["Our DFT code, r²SCAN single point with density of states (9 atoms, 9×9×9 k-mesh, 17×17×17 k-mesh for the density of states): 86 s on 16 vCPUs (AMD EPYC)."]}}